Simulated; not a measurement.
{"formula": "C8H14O12Zn", "space_group": "P-1", "property": "relaxed structure and formation energy", "method": {"name": "r²SCAN+rVV10", "program": "dft", "known_error": "On molecular and organic crystals with hydrogen in our tests, none with a Hubbard U, it put 14 formation energies 0.1 eV per atom below their measured enthalpies, and made volumes 5% too small, on average. Its competing phases and elements may have used any of our builds. Put on one zero, their energies agreed within 0.13 meV per atom in nine of ten, but about one magnetic run in fifty ended in another state."}, "notes": ["The hull is built from a list of measured and predicted phases of these elements, in the same method. Most of those were relaxed by a learned potential and then loosely by DFT, which in a few left the potential's cell as it was.", "The formation energy leaves out zero-point energy, which matters with so much hydrogen.", "The cohesive energy is relative to free atoms, and not to free molecules.", "An organic compound can lie far above the hull and still keep, since its bonds change only over high barriers.", "The groups are judged by their atoms' distances, and leave out bonds to metals.", "A label such as H1 counts that element's sites, in the structure's order.", "The formation energy is relative to hcp Zn, H₂ molecules, graphite and O₂ molecules.", "Our list of phases has no other structure of this formula, so none was compared.", "In a crystal of molecules, the gap in r²SCAN+rVV10 was typically 35 to 45% narrower than by G₀W₀ in our tests."], "structure": {"cell": {"a": 5.057, "b": 7.168, "c": 8.992, "alpha": 106.27, "beta": 106.88, "gamma": 90.07}, "sites": [["Zn", "1a", 0, 0, 0], ["H", "2i", 0.2108, 0.7489, 0.2972], ["H", "2i", 0.2068, 0.3474, 0.0177], ["H", "2i", 0.2868, 0.3863, 0.5409], ["H", "2i", 0.3387, 0.7346, 0.0262], ["H", "2i", 0.294, 0.3143, 0.1912], ["H", "2i", 0.3565, 0.9151, 0.5756], ["H", "2i", 0.5168, 0.9295, 0.1358], ["C", "2i", 0.0267, 0.8261, 0.6551], ["C", "2i", 0.0811, 0.7261, 0.369], ["C", "2i", 0.1646, 0.4134, 0.7317], ["C", "2i", 0.1627, 0.8226, 0.5282], ["O", "2i", 0.146, 0.9401, 0.7947], ["O", "2i", 0.1933, 0.4856, 0.878], ["O", "2i", 0.1966, 0.2787, 0.3782], ["O", "2i", 0.2569, 0.2496, 0.0757], ["O", "2i", 0.3364, 0.8565, 0.1088], ["O", "2i", 0.3433, 0.4613, 0.6665]], "relaxed_in": "r²SCAN+rVV10", "before_relaxation": {"source": "a measured one from the Crystallography Open Database", "space_group": "P-1", "cell": {"a": 5.231, "b": 7.326, "c": 9.225, "alpha": 108.75, "beta": 104.63, "gamma": 93.2}, "sites": [["Zn", "1a", 0, 0, 0], ["H", "2i", 0.224, 0.7439, 0.3055], ["H", "2i", 0.228, 0.3482, 0.0199], ["H", "2i", 0.287, 0.374, 0.537], ["H", "2i", 0.309, 0.7381, 0.0165], ["H", "2i", 0.323, 0.3336, 0.1831], ["H", "2i", 0.366, 0.917, 0.5865], ["H", "2i", 0.499, 0.938, 0.1302], ["C", "2i", 0.026, 0.8293, 0.6553], ["C", "2i", 0.0853, 0.7265, 0.3736], ["C", "2i", 0.1659, 0.4078, 0.7298], ["C", "2i", 0.1665, 0.822, 0.532], ["O", "2i", 0.144, 0.9403, 0.7948], ["O", "2i", 0.1964, 0.475, 0.8743], ["O", "2i", 0.2004, 0.271, 0.3819], ["O", "2i", 0.2492, 0.2586, 0.0772], ["O", "2i", 0.3175, 0.866, 0.0985], ["O", "2i", 0.3417, 0.4548, 0.6666]]}}, "values": {"formation_energy_eV_per_atom": -0.871, "energy_above_hull_meV_per_atom": 120, "cohesive_energy_eV_per_atom": 4.59, "band_gap_eV": 3.06, "gap_is_direct": false, "least_direct_gap_eV": 3.08, "density_g_per_cm3": 2.05, "volume_Å3_per_atom": 8.52, "magnetic_order": "none", "covalent_groups_of_non_metals_per_formula_unit": {"C4H3O4": 2, "H2O": 4}, "dimensions_of_bonding": 0, "is_polar": false, "nearest_neighbours_Å": {"H–O": 0.97, "H–C": 1.09, "C–O": 1.24, "Zn–O": 2.04}, "neighbours": {"Zn": "6 O (2 at 2.04 and 4 at 2.12 Å) [ZnO₆ octahedron, angles 83 to 97°]", "H1 and H6": "1 C at 1.09 Å", "H2, H4, H5 and H7": "1 O at 0.97 to 0.98 Å, facing 1 O at 1.79 to 1.96 Å (O–H···O 139 to 174°)", "H3": "2 O at 1.06 and 1.39 Å (175° apart)", "C1 and C3": "2 O at 1.24 to 1.30 Å (121 to 123° apart) and 1 C at 1.48 to 1.49 Å", "C2 and C4": "1 H at 1.09 Å and 2 C at 1.34 to 1.49 Å (C–C–C 130 to 131°)", "O1": "1 C at 1.26 Å and 1 Zn at 2.12 Å (C–O–Zn 127°)", "O2": "1 C at 1.24 Å", "O3": "1 C at 1.27 Å and 1 H at 1.39 Å", "O4 and O5": "2 H at 0.97 to 0.98 Å (106 to 108° apart) and 1 Zn at 2.04 to 2.12 Å", "O6": "1 H at 1.06 Å and 1 C at 1.30 Å"}, "lowest_mixture_of_other_formulas": [{"formula": "H2O", "space_group": "R-3", "share_of_atoms": 0.6, "formation_energy_eV_per_atom": -1.067, "structure_is_from": "the Materials Project"}, {"formula": "C", "share_of_atoms": 0.171}, {"formula": "ZnCO3", "space_group": "R-3c", "share_of_atoms": 0.143, "formation_energy_eV_per_atom": -1.623, "structure_is_from": "the Materials Project"}, {"formula": "CO2", "space_group": "Pa-3", "share_of_atoms": 0.086, "formation_energy_eV_per_atom": -1.384, "structure_is_from": "the Materials Project"}], "energy_above_that_mixture_meV_per_atom": 120}, "measured": ["Measured at 298 K: a = 5.231 Å, b = 7.326 Å, c = 9.225 Å, α = 108.75°, β = 104.63° and γ = 93.20° (Pinto et al., Acta crystallographica. Section C, Structural chemistry, 2024; COD 2312572). The relaxed volume is 6.9% smaller. In the measured cell, the relaxed fractional coordinates put every atom but H within 0.16 Å of its measured place, and every H within 0.25 Å. A measured place of H is often rough, above all where it was found with X-rays, which hardly see H and put it too near the atom that it is bonded to.", "Measured: volume 9.15 Å³/atom (298 K, diffraction)."], "notes_on_the_results": {"notes": ["DFT reaches this structure both by itself and after a learned potential has taken the relaxation's first steps. No distortion of lower symmetry was looked for, except any that an order of spins or orbitals brings, so the crystal may be unstable against one.", "Its volume ends 7% smaller than in the measured structure from which it began. The calculation leaves out thermal and zero-point expansion.", "The strongest bonds, judged by their lengths, form separate ZnH₁₄C₈O₁₂ groups, and the shortest contact between those is H–O at 1.79 Å. Between atoms other than H it is O–O at 2.74 Å.", "No moments survive from a start with parallel spins.", "The band gap is indirect, from the zone-boundary point k = (0, 0.5, −0.5) to Γ. The least direct gap lies at the zone-boundary point k = (0, 0, 0.5). Here k is in the reciprocal axes of the conventional cell."]}, "run_times": {"relaxation_and_ground_state": ["The learned potential PET-MAD, first guess at the structure, which DFT may not use (35 atoms): 30 s on 4 vCPUs (AMD EPYC).", "r²SCAN+rVV10 single point, 2 runs (35 atoms, 45 k-points, spin-polarised): 11 to 19 s each on 16 vCPUs (Intel Xeon).", "r²SCAN+rVV10 relaxation, 4 runs (35 atoms): from 7 s (24 k-points, 7 steps) to 36 s (24 k-points, 10 steps) on 16 vCPUs, summing to 66 s.", "r²SCAN+rVV10 single point with band energies, 2 runs (35 atoms, 45 k-points): 7 s (bands at 150 k-points) and 14 s (bands at 53 k-points) on 16 vCPUs.", "Together these used 33 vCPU-minutes."]}}